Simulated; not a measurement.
{"formula": "CdPdTeO6", "space_group": "P-31c", "property": "band gap", "method": {"name": "HSE06, without phonons or spin–orbit coupling, but for the values that name the coupling", "program": "dft", "known_error": "We have no test on such crystals, and in our tests on nine compounds of Pd, Pt or Ir without moments, none an oxide, fluoride or chloride, HSE06 missed the measured gap by 0.3 eV on average, either way."}, "notes": ["If this gap lies between the filled and the empty d levels of Pd, excitations within that shell can absorb light far below it.", "HSE06's band edges were sought on its k-mesh, at points where the ground state's bands lie at or near their edges, and where its own levels pointed to a narrower gap. So a place that symmetry doesn't fix is usually taken from those bands, and is only rough.", "The change that spin–orbit coupling makes to the gap is from HSE06 made self-consistent with it.", "Coordinates of k are in the reciprocal axes of the conventional cell."], "structure": {"cell": {"a": 5.164, "c": 9.677}, "sites": [["Cd", "2b", 0, 0, 0], ["Pd", "2c", "1/3", "2/3", 0.25], ["Te", "2d", "2/3", "1/3", 0.25], ["O", "12i", 0.0084, 0.3677, 0.6393]], "relaxed_in": "r²SCAN", "starting_structure": "a calculated one from the Alexandria database"}, "values": {"band_gap_eV": 3.33, "gap_type": "indirect", "valence_top_at": "near k = (0.57, −0.28, 0.38)", "conduction_bottom_at": "near k = (0.22, 0.22, 0.45)", "least_direct_gap_eV": 3.38, "least_direct_gap_at": "near k = (0.46, −0.23, 0.49)", "band_gap_with_spin_orbit_eV": 3.33, "least_direct_gap_with_spin_orbit_eV": 3.38}, "ground_state": {"method": "r²SCAN", "program": "dft", "energy_above_hull_meV_per_atom": 0, "band_gap_eV": 2.03, "band_gap_with_spin_orbit_eV": 2.03, "magnetic_order": "none"}, "notes_on_the_results": {"notes": ["At their nearest, the two edges' k-points lie 0.18 Å⁻¹ apart."]}, "run_times": {"this_property": ["HSE06 single point with band energies, 2 runs (18 atoms): 25 s (48 k-points, bands at 5 k-points) and 34 s (32 k-points, bands at 3 k-points) on 16 vCPUs.", "HSE06+SOC single point with band energies (18 atoms, 32 k-points, bands at 3 k-points): 3.3 min on 32 vCPUs (Intel Xeon).", "Together these used 2.0 vCPU-hours."]}}